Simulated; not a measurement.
{"subject": "Diffusion of one Na adatom on Pd(111)", "series": ["Adatoms on Pd(111), in which the adatom changes", "Na adatoms on metals' close-packed faces, in which the substrate's metal changes"], "substrate": "The cell has Pd₆₄ and one adatom, in 10.96 × 10.96 Å at 60°, and is 22.1 Å high. It was cut from the fcc crystal (a = 3.875 Å in PBEsol), with close-packed rows along x, and its lowest 32 atoms are held. The clean slab was relaxed in each semilocal method, also from one random shake, which found nothing lower by over 0.02 eV. No other reconstruction was tried, whatever the real face does.", "method": {"PBEsol": "Plane-wave PAW in the DFT code, with a cutoff of 420 eV (the middle of a smooth one), 3 × 3 k-points centred on Γ, Gaussian smearing of 0.15 eV extrapolated to zero, and a dipole correction. Sites and saddles were run without spin, unless a test of each found a lower magnetic state. Each site and saddle is converged to 0.03 eV/Å on DFT's own forces, and each saddle's DFT curvature along its path is negative or nearly zero, unless a doubt says otherwise. Forces had an SCF tolerance of 1e-6 eV an atom, which is looser than the default. Each energy had the default, and the program's search for lower electronic states. In a magnetic slab that search keeps the order of the slab's moments.", "r²SCAN+rVV10": "Converged in the same way at its own lattice constant (+0.4%), with a cutoff of 450 eV. Its points began at PBEsol's, and it had no search of its own for other sites or paths.", "RPBE": "Converged in the same way at its own lattice constant (+2.7%), with a cutoff of 420 eV. Its points began at PBEsol's, and it had no search of its own for other sites or paths.", "search": "The learned potential PET-MAD-S v1.6.0 and then PET-OMat-S v1.0.0, corrected to this case's 10 PBEsol points, proposed the structures. From 6 unlike places it found 2 sites and traced 1 path between sites, and 4 exchanges with one surface atom, of which DFT followed the lowest if it came within about 0.6 eV of the hops. Every energy here is DFT's, but which sites a saddle joins, and the stability of each point in other directions, rest on that corrected potential. An exchange that DFT didn't follow can still end far below the adatom's lowest site.", "left_out": "The energies have no zero-point or thermal part, and no spin–orbit coupling. The cell is neutral, and the surface has no defects but those named."}, "known_errors": ["Against 87 measured barriers on flat faces, mostly of metals, r²SCAN+rVV10's median error is 26% (0.08 eV), more often too high than too low, which misses our mark of 20%. Between cases that share an adatom or a substrate and differ by over 0.1 eV, it has the right order in 169 of 186 pairs, with a mean error of 47% of the mean difference. The measurements have errors too, and those of different laboratories sometimes differ severalfold. On the 67 that all three have, the median errors are 25% in r²SCAN+rVV10, 26% in PBEsol and 19% in RPBE.", "Against 26 measured adsorption energies of metal atoms, nearly all on metals, r²SCAN+rVV10's median error is 26% (0.53 eV; always guessing the measured median gives 15%), and it binds too strongly in 21. That misses our mark of 10%.", "A harder search from other starts, begun on another potential, was made for 24 random cases of this sort. It changed none of 31 barriers by over 0.03 eV, and 2 more had a value in only one of the searches. Rearranged structures are only met by chance, and it met one over 0.1 eV below the usual search's lowest in 1 of those cases. In one its lowest site was 1.6 eV (20%) higher.", "In 15 random cases on flat metals, two more layers with a finer k-mesh and more vacuum changed barriers by a mean of 0.01 eV (2% of their mean size) and at most 0.03 eV, and adsorption energies by a mean of 0.04 eV (1% or less of their mean size) and at most 0.14 eV. In 1 case the larger cell gave no barrier. In one more the two cells' lowest sites were unlike structures, 2.8 eV apart.", "In 11 random cases on flat metals, a wider cell changed barriers by a mean of 0.01 eV (3% of their mean size) and at most 0.07 eV, and adsorption energies by a mean of 0.04 eV (1% of their mean size) and at most 0.11 eV. In one more the two cells' lowest sites were unlike structures, 1.1 eV apart."], "meanings": "An adsorption energy is from the clean slab and the free atom, and is negative where the atom binds. A barrier for hopping is the highest saddle on the lowest route that was found from the adatom's lowest site to a copy of it, less that site's energy. A structure counts as rearranged, and not as a site, if an atom of the slab has left its place, or if the adatom lies over 2 Å below where it would touch the slab from above (by covalent radii).", "doubts": ["Some of these results are doubtful; see the notes after them."], "energies_eV": {"barrier for hopping, in the easiest direction": {"PBEsol": 0.019, "r²SCAN+rVV10": 0.02, "RPBE": 0.019}, "adsorption energy": {"PBEsol": -2.716, "r²SCAN+rVV10": -2.741, "RPBE": -2.254}}, "agreement_between_methods": ["The barrier for hopping spans 0.001 eV among these 3 methods, or 5% of their mean size.", "The adsorption energy spans 0.487 eV among these 3 methods, or 19% of their mean size.", "They agree on the sign of each energy that more than one of them gives."], "rates_per_second": {"about": "At 25, 100, 250 and 400 °C, for crossing one copy of that saddle from the site that its barrier counts from, by transition-state theory with no tunnelling or recrossing. Every method takes PBEsol's prefactors, which treat the adatom alone, on a held slab, as a quantum harmonic oscillator. The prefactors haven't been checked against measurements, and an error of 0.1 eV in a barrier changes a rate 49-fold at 25 °C and 5.6-fold at 400 °C.", "hopping, in the easiest direction": {"prefactor": "1.3e12, 1.3e12, 1.3e12, 1.3e12 (from vibrations of 1.7, 1.8 and 5.7 THz at the site, and 2.3 and 5.7 THz across the saddle)", "note": "The barrier is under 3 kT from 25 °C in PBEsol, r²SCAN+rVV10 and RPBE. The motion is then no longer by separate hops, and the rate is only a scale.", "PBEsol": "6.2e11, 7.1e11, 8.5e11, 9.3e11", "r²SCAN+rVV10": "5.9e11, 6.9e11, 8.3e11, 9.1e11", "RPBE": "6.2e11, 7.1e11, 8.5e11, 9.3e11", "fastest_over_slowest": "1, 1, 1, 1"}}, "routes_in_PBEsol": {"barrier for hopping, in the easiest direction": "Routes of this height span the whole plane. On the corrected potential one of them has 2 moves, of 1.6 and 1.6 Å, and advances by (-1.4, -2.4) Å."}, "sites_and_saddles_in_PBEsol": {"lowest site": {"place": "an hcp hollow (above an atom of the second layer)", "nearest_neighbours_A": "2 Pd at 2.87, 1 Pd at 2.88", "height_over_the_clean_slab's_outermost_atom_A": 2.38, "most_displaced_atom_of_the_slab": "Pd, by 0.02 Å", "adatom's_Bader_charge_e": 0.83, "adatom's_Hirshfeld_moment_muB": 0.0, "change_in_the_work_function_eV": -1.39, "atoms_around_the_adatom_A": "Na 0.00 0.00 0.00; Pd -1.38 0.78 -2.39; Pd 1.38 0.78 -2.39; Pd 0.00 -1.61 -2.39; Pd 0.00 3.15 -2.36; Pd -2.73 -1.59 -2.36; Pd 2.74 -1.59 -2.36"}, "saddle of the hop": {"energy_over_the_lowest_site_eV": 0.019, "place": "a bridge", "nearest_neighbours_A": "2 Pd at 2.80, 1 Pd at 3.34, 1 Pd at 3.36", "height_over_the_clean_slab's_outermost_atom_A": 2.4, "most_displaced_atom_of_the_slab": "Pd, by 0.04 Å", "adatom's_Bader_charge_e": 0.84, "adatom's_Hirshfeld_moment_muB": 0.0, "change_in_the_work_function_eV": -1.42, "adatom's_rough_share_of_the_motion_along_the_path": 1.0, "atoms_around_the_adatom_A": "Na 0.00 0.00 0.00; Pd -0.70 -1.20 -2.43; Pd 0.69 1.21 -2.43; Pd 2.04 -1.18 -2.37; Pd -2.06 1.19 -2.37; Pd 0.68 -3.55 -2.39; Pd 3.42 1.19 -2.38; Pd -3.43 -1.18 -2.39; Pd -0.69 3.57 -2.39"}, "other site 1": {"energy_over_the_lowest_site_eV": 0.005, "place": "an fcc hollow (above no atom of the second layer)", "nearest_neighbours_A": "1 Pd at 2.86, 1 Pd at 2.88, 1 Pd at 2.90", "height_over_the_clean_slab's_outermost_atom_A": 2.39, "most_displaced_atom_of_the_slab": "Pd, by 0.02 Å", "adatom's_Bader_charge_e": 0.83, "adatom's_Hirshfeld_moment_muB": 0.0, "change_in_the_work_function_eV": -1.4, "atoms_around_the_adatom_A": "Na 0.00 0.00 0.00; Pd 0.02 1.56 -2.40; Pd -1.36 -0.84 -2.40; Pd 1.40 -0.83 -2.39; Pd -2.71 1.54 -2.37; Pd 2.76 1.54 -2.37; Pd 0.02 -3.20 -2.37"}}, "clean_surface": {"work_function_eV": {"PBEsol": 5.4, "r²SCAN+rVV10": 5.29, "RPBE": 5.04}, "top_layer's_d_band_centre_from_the_Fermi_level_eV": {"PBEsol": {"Pd": -1.79}}, "largest_Hirshfeld_moment_of_an_atom_muB": {"PBEsol": 0.0, "r²SCAN+rVV10": 0.5, "RPBE": 0.41}}, "free_atom": {"moment_muB": {"PBEsol": 1.0, "r²SCAN+rVV10": 1.0, "RPBE": 1.0}}, "notes_on_the_results": {"doubts": ["The clean slab is magnetic in r²SCAN+rVV10 (up to 0.50 μB on an atom) and RPBE (up to 0.41 μB on an atom), but not in PBEsol. That magnetism may be an error of the functional, which its values then carry."]}, "run_times": ["r²SCAN+rVV10 relaxation of a bulk metal in the DFT code (1 atoms): 9 s on 8 vCPUs (AMD EPYC).", "r²SCAN+rVV10 relaxation of a clean slab (64 atoms): 696 s on 16 vCPUs (AMD EPYC).", "PBEsol relaxation of a bulk metal in the DFT code (1 atoms): 7 s on 8 vCPUs (AMD EPYC).", "PBEsol relaxation of a clean slab, 2 runs (64 atoms): 76 to 222 s each on 16 vCPUs (AMD EPYC).", "search for sites and paths on the learned potential PET-MAD-S v1.6.0 (65 atoms): 169 s on 8 vCPUs (Intel Xeon).", "PBEsol single points that steer the search in the DFT code, 2 runs (65 atoms): 13 to 29 s each on one H100.", "search for sites and paths on the learned potential PET-OMat-S v1.0.0, corrected to the DFT points so far, 2 runs (65 atoms): 108 to 129 s each on 8 vCPUs (Intel Xeon).", "PBEsol points that settle a minimum, and its search for lower states, in the DFT code, 2 runs (65 atoms): 31 s each on one H100.", "PBEsol points that settle a saddle, and its search for lower states, in the DFT code (65 atoms): 29 s on one H100.", "PBEsol single point of a clean slab, with the search for lower states, in the DFT code (64 atoms): 229 s on 16 vCPUs (AMD EPYC).", "PBEsol states of a free atom in the DFT code (1 atoms): 9 s on 8 vCPUs (AMD EPYC).", "PBEsol single points for the adatom's vibrations in the DFT code, 2 runs (65 atoms): 19 to 22 s each on one H100.", "r²SCAN+rVV10 single point of a clean slab, with the search for lower states, in the DFT code (64 atoms): 250 s on 16 vCPUs (AMD EPYC).", "r²SCAN+rVV10 states of a free atom in the DFT code (1 atoms): 26 s on 8 vCPUs (AMD EPYC).", "r²SCAN+rVV10 points that settle a minimum, and its search for lower states, in the DFT code, 2 runs (65 atoms): 34 to 44 s each on one H100.", "r²SCAN+rVV10 points that settle a saddle, and its search for lower states, in the DFT code (65 atoms): 35 s on one H100.", "RPBE relaxation of a bulk metal in the DFT code (1 atoms): 12 s on 8 vCPUs (AMD EPYC).", "RPBE relaxation of a clean slab, 2 runs (64 atoms): 30 to 203 s each on 16 vCPUs (AMD EPYC).", "RPBE single point of a clean slab, with the search for lower states, in the DFT code (64 atoms): 193 s on 16 vCPUs (AMD EPYC).", "RPBE states of a free atom in the DFT code (1 atoms): 10 s on 8 vCPUs (AMD EPYC).", "RPBE points that settle a minimum, and its search for lower states, in the DFT code, 2 runs (65 atoms): 26 to 27 s each on one H100.", "RPBE points that settle a saddle, and its search for lower states, in the DFT code (65 atoms): 29 s on one H100."]}